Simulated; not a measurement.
{"formula": "Sr3CaS4", "space_group": "Cmmm", "property": "band gap", "method": {"name": "HSE06, without phonons or spin–orbit coupling, but for the values that name the coupling", "program": "dft", "known_error": "In our tests on 150 semiconductors to which it gave 1 to 4 eV, HSE06 missed the measured gap by 0.3 eV on average, and was up to about 1 eV too narrow in ionic ones."}, "notes": ["Coordinates of k are in the reciprocal axes of the conventional cell."], "values": {"band_gap_eV": 3.41, "gap_type": "direct", "valence_top_at": "Γ", "conduction_bottom_at": "Γ", "least_direct_gap_eV": 3.41, "band_gap_with_spin_orbit_eV": 3.37}, "structure": {"cell": {"a": 8.396, "b": 11.869, "c": 4.196}, "sites": [["Sr", "2a", 0, 0, 0], ["Sr", "4f", 0.25, 0.25, 0.5], ["Ca", "2b", 0.5, 0, 0], ["S", "4h", 0.2587, 0, 0.5], ["S", "4i", 0, 0.2545, 0]], "relaxed_in": "r²SCAN+rVV10", "starting_structure": "a calculated one from the Materials Project"}, "ground_state": {"method": "r²SCAN+rVV10", "program": "dft", "energy_above_hull_meV_per_atom": 14, "band_gap_eV": 2.8, "magnetic_order": "none"}, "notes_on_the_results": {"notes": ["The conduction bands are as low at the zone-boundary point k = (0, 1, 0.5), to within 0.01 eV.", "The gap with spin–orbit coupling is HSE06's, less the 0.04 eV that the coupling takes from the gap in r²SCAN on this structure."]}, "run_times": {"this_property": ["HSE06 single point with band energies (8 atoms, 54 k-points, bands at 1 k-point): 15 s on 16 vCPUs (Intel Xeon).", "r²SCAN single point, 2 runs (8 atoms): 10 s (54 k-points) and 10 s (225 k-points) on 4 vCPUs (AMD EPYC).", "r²SCAN single point with band energies, 2 runs (8 atoms, 54 k-points): 8 s (bands at 8 k-points) and 14 s (bands at 76 k-points) on 4 vCPUs (AMD EPYC).", "r²SCAN+SOC single point with band energies (8 atoms, 54 k-points, with a search for the band edges over many further k-points): 9 s on 16 vCPUs (AMD EPYC).", "Together these used 9.2 vCPU-minutes.", "Of these, the runs added for a study of the band edges with spin–orbit coupling (methods run: r²SCAN, r²SCAN+SOC) used 5.2 vCPU-minutes.", "A calculation may also rest on runs that weren't added for it."]}}